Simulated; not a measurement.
{"formula": "Sr2Au3ZnIn4", "space_group": "P-4m2", "property": "plasma frequency and Fermi velocity", "method": {"name": "r²SCAN", "program": "The DFT code and BoltzTraP2 26.3.1", "known_error": "In our tests on 28 metals, its plasma frequencies missed the measured ones by 13% in the median and were mostly too high, most of all in the magnets Fe and FeSn, at 1.7 and 2.6 times the measured."}, "notes": ["BoltzTraP2 interpolated the bands from 1350 irreducible k-points. The sums over the Fermi surface are at 300 K, without spin–orbit coupling. The plasma frequency is Drude's, unscreened. All electrons are taken to have one mean free path λ, which isn't calculated. Correlations that make electrons heavier are left out."], "structure": {"cell": {"a": 4.618, "c": 11.572}, "sites": [["Sr", "2g", 0, 0.5, 0.2446], ["Au", "1a", 0, 0, 0], ["Au", "2g", 0, 0.5, 0.6382], ["Zn", "1b", 0.5, 0.5, 0], ["In", "1c", 0.5, 0.5, 0.5], ["In", "1d", 0, 0, 0.5], ["In", "2g", 0, 0.5, 0.8724]], "relaxed_in": "r²SCAN", "starting_structure": "a calculated one from the Alexandria database"}, "values": {"plasma_frequency_eV": 5.46, "rms_fermi_velocity_1e5_m_per_s": 8.09, "resistivity_times_mean_free_path_1e-16_ohm_m2": 13.7, "lowest_plasma_frequency_eV": 4.89, "highest_plasma_frequency_eV": 5.73, "resistivity_times_mean_free_path_along_best_axis_1e-16_ohm_m2": 11.9, "resistivity_times_mean_free_path_along_worst_axis_1e-16_ohm_m2": 19.8}, "ground_state": {"method": "r²SCAN", "program": "dft", "energy_above_hull_meV_per_atom": 33, "magnetic_order": "none"}, "notes_on_the_results": {"notes": ["The plasma frequency is 5.73 eV in the ab plane and 4.89 along c, with a root mean square of 5.46. On their own k-mesh, these sums have 0.43 states per eV and atom at the Fermi level.", "The resistivity times λ is 11.9 × 10⁻¹⁶ Ω m² in the ab plane and 19.8 along c, with a harmonic mean of 13.7."]}, "run_times": {"this_property": ["r²SCAN single point with band energies (10 atoms, 196 k-points, bands at 40 k-points): 35 s on 4 vCPUs (AMD EPYC).", "r²SCAN single point with band energies, 8 runs (10 atoms, 196 k-points): from 13 s (bands at 92 k-points) to 67 s (bands at 1,350 k-points) on 16 vCPUs (AMD EPYC), summing to 4.9 min.", "BoltzTraP2, band interpolation and Boltzmann transport, 5 runs (10 atoms): from 9 s (7 bands, 40 irreducible k-points) to 25 s (7 bands, 1,350 irreducible k-points) on 4 vCPUs (AMD EPYC), summing to 74 s.", "Together these used 85 vCPU-minutes."]}}